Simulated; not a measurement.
{"formula": "CdIn2O4", "space_group": "Fd-3m", "property": "orbital make-up of the electronic states", "method": {"name": "r²SCAN, with Löwdin's projections of the states", "program": "our DFT code", "known_error": "In our tests on 61 crystals, our DFT code and VASP agreed within 0.05 eV on a centre and 1 point on a share nine times in ten, but another choice of orbitals often changes a share by 10 to 60% of itself, and typically moves a centre by 0.1 eV, or by 0.3 for an early metal's d and 0.7 for a metal's p."}, "notes": ["Our DFT code projects the states on free atoms' orbitals, made orthogonal by Löwdin's method, and our own script averages over energy, so counts and shares are approximate.", "A shell's centre is the mean energy of the middle 80% of its filled states, over all its element's atoms, and its marks are the means around their 10% and 90% points. Its count includes its share of the bonds, so a formally empty shell has one too.", "What a shell has below the lowest energy that is counted, as in the 2s bands of N, O and F, is left out, so its count can be short.", "In our tests against measurement (in arXiv:1505.05245 and arXiv:2007.11150), r²SCAN put the d states of Zn and Cd 1.6 to 3.2 eV too high.", "Energies are from the valence-band top, and states are counted down to −12 eV, or −17 for Cd 4d and In 5s. A shell may have gaps between its marks, so its centre is a mean and needn't be a level. Weight in a distant band can pull a mark far out, and the centre too.", "The shares of the highest filled and the lowest empty state are means over any states that are degenerate with them. Those within 0.3 eV can differ, since a flatter band nearby can outweigh that state.", "These states are calculated without spin–orbit coupling, which would split In 5p.", "The remaining notes are on the crystal's structure and ground state.", "The gap of an oxide of Zn, Cd, In or tetravalent Sn in r²SCAN is often half the real one."], "caution": "Some of these results are doubtful; see the notes after them.", "values": {"filled_shells": {"Cd 4d": {"electrons_per_atom": 9.9, "centre_eV": -6.05, "lower_mark_eV": -6.3, "upper_mark_eV": -4.4}, "In 5s": {"electrons_per_atom": 0.5, "centre_eV": -4.09, "lower_mark_eV": -5.2, "upper_mark_eV": -2.8}, "In 5p": {"electrons_per_atom": 0.7, "centre_eV": -2.49, "lower_mark_eV": -4.7, "upper_mark_eV": -1.0}, "O 2p": {"electrons_per_atom": 5.0, "centre_eV": -1.72, "lower_mark_eV": -4.4, "upper_mark_eV": -0.2}}, "shares_within_0.3_eV_of_the_valence_band_top_percent": {"O 2p": 92, "Cd 4d": 3, "the rest": 4}, "shares_within_0.3_eV_of_the_conduction_band_bottom_percent": {"In 5s": 31, "O 2p": 7, "In 5p": 2, "the rest": 60}, "shares_of_the_highest_filled_state_percent": {"O 2p": 93, "Cd 4d": 3, "the rest": 4}, "shares_of_the_lowest_empty_state_percent": {"In 5s": 34, "the rest": 66}}, "structure": {"origin_choice": 2, "cell": {"a": 9.201}, "sites": [["Cd", "8a", 0.125, 0.125, 0.125], ["In", "16d", 0.5, 0.5, 0.5], ["O", "32e", 0.2631, 0.2631, 0.2631]], "relaxed_in": "r²SCAN", "starting_structure": "a measured one from the Crystallography Open Database"}, "ground_state": {"method": "r²SCAN", "program": "our DFT code", "energy_above_hull_meV_per_atom": 0, "magnetic_order": "none"}, "notes_on_the_results": {"notes": ["The rest of the states lies in shells that aren't named, such as most elements' outer s, or in no orbital, as between the atoms. At the conduction-band bottom it is so large that the named shells are a poor description. Most metals' empty p shells aren't projected on, so their neighbours' counts and shares take in part of that weight."]}, "run_times": {"this_property": ["Our DFT code, r²SCAN single point with density of states (14 atoms, 5×5×5 k-mesh, 11×11×11 k-mesh for the density of states): 7 s on 16 vCPUs (AMD EPYC)."]}}